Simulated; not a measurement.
{"formula": "Lu2CTe", "space_group": "P6_3/mmc", "property": "Bader charges", "method": {"name": "r²SCAN, with Bader's analysis of the density", "program": "our DFT code", "known_error": "In our tests on over 100 crystals, our DFT code's and VASP's mean charges of an element differed by 0.01 e in the median, and by about 0.3 e at most, in perchlorates, where our DFT code's match a calculation with all the electrons."}, "notes": ["A Bader charge is not an oxidation state: in a salt it's usually smaller, and in an alloy it also counts how the atoms share the space.", "Our own script averages the atoms' charges, and gives any maximum of the density on a bond between two like atoms of a non-metal or metalloid to those atoms.", "Electrons between the atoms, as in an electride, count as an atom's unless the density has a maximum there.", "The values leave out spin–orbit coupling."], "values": {"mean_charges_e": {"Lu": 1.77, "C": -2.28, "Te": -1.26}, "mean_basin_volumes_Å3": {"Lu": 14.3, "C": 20.1, "Te": 33.6}}, "structure": {"cell": {"a": 3.74, "c": 13.586}, "sites": [["Lu", "4f", "1/3", "2/3", 0.5922], ["C", "2a", 0, 0, 0], ["Te", "2c", "1/3", "2/3", 0.25]], "relaxed_in": "r²SCAN", "starting_structure": "a calculated one from the Open Quantum Materials Database"}, "ground_state": {"method": "r²SCAN", "program": "our DFT code", "energy_above_hull_meV_per_atom": 0, "magnetic_order": "none"}, "run_times": {"this_property": ["Our DFT code, r²SCAN single point with Bader charges (8 atoms, 676 k-points): 35 s on 4 vCPUs (Intel Xeon)."]}}